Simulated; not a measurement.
{"material": "amorphous Co₇₃Hf₂₀Zr₇", "nominal_atomic_percent": {"Co": 73.0, "Hf": 20.0, "Zr": 7.0}, "how_its_cells_were_made": "The learned potential PET-OMat-S 1.0 cooled 4 melts of about 100 atoms (starting temperature 1800 to 2000 K) at 14 to 16 K/ps, with its pressure corrected to DFT's, to 45% of their starting temperature, and then to 300 K in a few ps. VASP, in r²SCAN at one k-point, with collinear spin from a ferromagnetic start, then relaxed each glass's atoms and volume at 0 K. So fast a quench leaves more disorder than a real glass has, and the composition may really crystallise or unmix.", "cell": "Number 2 of 4. One cell's values scatter about the glass's.", "atoms_in_the_cell": {"Co": 74, "Hf": 20, "Zr": 7}, "structure": {"method": "A learned potential's quench, relaxed in r²SCAN by VASP.", "cubic_cell_side_angstrom": 11.095, "positions_angstrom": {"Co": [[2.98, 1.06, 9.13], [8.52, 9.32, 5.13], [1.82, 9.94, 3.33], [2.67, 1.26, 6.75], [6.85, 8.22, 7.26], [6.48, 2.89, 10.53], [5.78, 3.77, 4.24], [9.9, 10.63, 8.64], [1.95, 7.51, 3.01], [1.13, 4.98, 9.96], [4.19, 5.66, 7.11], [6.59, 1.19, 1.26], [2.94, 0.26, 0.42], [4.22, 2.23, 11.08], [9.96, 5.84, 4.94], [8.78, 8.12, 0.2], [4.51, 1.59, 5.38], [8.58, 6.95, 9.04], [3.64, 6.0, 9.75], [6.81, 7.86, 4.54], [9.38, 1.89, 3.08], [9.03, 4.63, 7.43], [9.42, 5.97, 1.72], [3.68, 9.5, 10.07], [10.38, 6.28, 10.66], [8.04, 9.27, 9.26], [10.46, 1.57, 10.14], [5.52, 5.75, 3.03], [1.18, 3.54, 3.63], [10.69, 10.62, 3.96], [0.23, 6.01, 3.05], [3.56, 10.52, 5.02], [8.92, 1.74, 0.83], [2.47, 9.18, 1.19], [10.16, 10.59, 6.34], [8.57, 0.66, 4.93], [7.11, 9.91, 0.42], [8.35, 6.78, 6.17], [2.16, 1.21, 4.12], [1.97, 5.23, 7.79], [7.76, 5.86, 11.01], [5.34, 3.66, 6.54], [6.82, 1.75, 5.97], [6.99, 3.13, 8.25], [7.86, 10.62, 7.27], [5.77, 9.88, 8.58], [5.18, 0.21, 10.51], [1.3, 10.54, 5.63], [1.54, 6.38, 0.88], [7.85, 5.77, 3.77], [1.39, 5.94, 5.16], [6.69, 1.58, 3.57], [0.6, 9.07, 7.63], [6.28, 10.05, 2.84], [9.98, 4.05, 3.45], [2.48, 2.48, 1.78], [10.36, 8.51, 9.61], [2.28, 7.36, 7.03], [3.8, 7.18, 0.88], [4.36, 7.66, 8.38], [1.65, 2.25, 10.67], [11.06, 4.22, 6.12], [4.86, 9.6, 1.01], [5.99, 5.91, 5.47], [3.73, 2.9, 3.71], [9.18, 7.81, 3.4], [2.88, 4.32, 0.28], [3.71, 6.23, 4.9], [9.63, 10.41, 11.06], [5.09, 3.13, 1.9], [0.74, 0.53, 7.73], [2.5, 8.43, 5.1], [4.72, 8.07, 6.15], [9.31, 8.6, 7.35]], "Hf": [[8.64, 10.44, 2.41], [7.74, 0.73, 9.86], [4.22, 0.53, 2.63], [3.8, 3.64, 8.93], [2.68, 3.73, 5.83], [10.8, 6.37, 7.79], [3.14, 9.88, 7.55], [5.39, 5.11, 0.36], [7.72, 3.87, 1.96], [0.72, 3.03, 8.33], [1.77, 7.65, 9.75], [7.05, 7.48, 1.95], [11.04, 8.21, 5.1], [1.04, 10.56, 10.07], [9.03, 3.91, 9.95], [10.99, 8.51, 1.48], [0.02, 1.86, 5.2], [3.0, 5.13, 2.7], [5.31, 1.2, 7.95], [0.14, 3.92, 1.16]], "Zr": [[4.4, 8.3, 3.34], [9.12, 1.89, 7.48], [8.15, 3.77, 5.3], [0.5, 0.75, 1.82], [6.03, 10.35, 5.42], [6.52, 5.57, 8.25], [6.01, 7.92, 10.25]]}}, "density": {"method": "The volume that VASP's r²SCAN gave after the learned potential's quench.", "known_error": "Against 31 measured amorphous metals it was 3% high on average, and its root-mean-square error in a change was 9%.", "g_per_cm3": 10.4}}